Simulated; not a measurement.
{"formula": "KInP2S7", "space_group": "C2", "property": "orbital make-up of the electronic states", "method": {"name": "r²SCAN, with Löwdin's projections of the states", "program": "our DFT code", "known_error": "In our tests on 61 crystals, our DFT code and VASP agreed within 0.05 eV on a centre and 1 point on a share nine times in ten, but another choice of orbitals often changes a share by 10 to 60% of itself, and typically moves a centre by 0.1 eV, or by 0.3 for an early metal's d and 0.7 for a metal's p."}, "notes": ["Our DFT code projects the states on free atoms' orbitals, made orthogonal by Löwdin's method, and our own script averages over energy, so counts and shares are approximate.", "A shell's centre is the mean energy of the middle 80% of its filled states, over all its element's atoms, and its marks are the means around their 10% and 90% points. Its count includes its share of the bonds, so a formally empty shell has one too.", "Energies are from the valence-band top, and states are counted down to −17 eV. A shell may have gaps between its marks, so its centre is a mean and needn't be a level. Weight in a distant band can pull a mark far out, and the centre too.", "The shares of the highest filled and the lowest empty state are means over any states that are degenerate with them. Those within 0.3 eV can differ, since a flatter band nearby can outweigh that state.", "The rest of the states lies in shells that aren't named, such as most elements' outer s, or in no orbital, as between the atoms. Most metals' empty p shells aren't projected on, so their neighbours' counts and shares take in part of that weight.", "These states are calculated without spin–orbit coupling, which would split In 5p.", "The remaining notes are on the crystal's structure and ground state.", "The gap in r²SCAN is typically 20 to 30% too narrow, by our tests."], "structure": {"cell": {"a": 8.796, "b": 10.097, "c": 6.415, "beta": 98.08}, "sites": [["K", "2a", 0, 0, 0], ["In", "2b", 0, 0.5846, 0.5], ["P", "4c", 0.2003, 0.2471, 0.586], ["S", "2b", 0, 0.1257, 0.5], ["S", "4c", 0.1493, 0.4095, 0.748], ["S", "4c", 0.1726, 0.6248, 0.2072], ["S", "4c", 0.197, 0.772, 0.6721]], "relaxed_in": "r²SCAN", "starting_structure": "a measured one from the Crystallography Open Database"}, "values": {"filled_shells": {"K 3p": {"electrons_per_atom": 6.0, "centre_eV": -13.15, "lower_mark_eV": -13.2, "upper_mark_eV": -13.0}, "In 5s": {"electrons_per_atom": 0.9, "centre_eV": -5.93, "lower_mark_eV": -12.2, "upper_mark_eV": -3.5}, "In 5p": {"electrons_per_atom": 1.5, "centre_eV": null, "lower_mark_eV": null, "upper_mark_eV": -1.7}, "P 3p": {"electrons_per_atom": 2.8, "centre_eV": null, "lower_mark_eV": null, "upper_mark_eV": -3.7}, "S 3p": {"electrons_per_atom": 4.6, "centre_eV": -2.24, "lower_mark_eV": -6.0, "upper_mark_eV": -0.4}}, "shares_within_0.3_eV_of_the_valence_band_top_percent": {"S 3p": 97, "the rest": 2}, "shares_within_0.3_eV_of_the_conduction_band_bottom_percent": {"S 3p": 39, "In 5s": 31, "P 3p": 12, "In 5p": 2, "the rest": 17}, "shares_of_the_highest_filled_state_percent": {"S 3p": 99, "the rest": 1}, "shares_of_the_lowest_empty_state_percent": {"S 3p": 37, "In 5s": 33, "P 3p": 8, "the rest": 22}}, "ground_state": {"method": "r²SCAN", "program": "our DFT code", "energy_above_hull_meV_per_atom": 0, "magnetic_order": "none"}, "notes_on_the_results": {"notes": ["Part of In 5p lies far down, among the s bands, which pull its lower mark down to −14.2 eV, and can pull its centre too, which comes out at −5.94 eV, so neither is given as a value.", "Part of P 3p lies far down, among the s bands, which pull its lower mark down to −13.0 eV, and can pull its centre too, which comes out at −7.46 eV, so neither is given as a value.", "The highest energy at which K 3p holds most of the states is −13.06 eV, with no empty range between that and the next filled states."]}, "run_times": {"this_property": ["Our DFT code, r²SCAN single point with density of states (11 atoms, 4×4×4 k-mesh, 9×9×9 k-mesh for the density of states): 45 s on 16 vCPUs (AMD EPYC)."]}}